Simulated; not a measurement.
{"formula": "LaBiOTe2", "space_group": "P4/nmm", "property": "Bader charges", "method": {"name": "r²SCAN+rVV10, with Bader's analysis of the density", "program": "our DFT code", "known_error": "In our tests on over 100 crystals, our DFT code's and VASP's mean charges of an element differed by 0.01 e in the median, and by about 0.3 e at most, in perchlorates, where our DFT code's match a calculation with all the electrons."}, "notes": ["Sites are numbered by element in the order of the structure's list, and are given only where an element's atoms differ by 0.05 e or more.", "A Bader charge is not an oxidation state: in a salt it's usually smaller, and in an alloy it also counts how the atoms share the space.", "Our own script averages the atoms' charges, and gives any maximum of the density on a bond between two like atoms of a non-metal or metalloid to those atoms.", "The values leave out spin–orbit coupling.", "The remaining notes are on the crystal's structure and ground state.", "The ground state's two gaps alone don't show whether spin–orbit coupling has inverted the bands.", "Without spin–orbit coupling, the gap in r²SCAN+rVV10 of a compound of Pb, Bi or Po can be far wider than the real one, as it is in PbTe and Bi₂Te₃.", "With spin–orbit coupling a gap in r²SCAN+rVV10 is usually too narrow, unless the bands are inverted, so it needn't be nearer the real one than the gap without."], "structure": {"origin_choice": 2, "cell": {"a": 4.283, "c": 15.827}, "sites": [["La", "2c", 0.25, 0.25, 0.0721], ["Bi", "2c", 0.25, 0.25, 0.6375], ["O", "2a", 0.75, 0.25, 0], ["Te", "2c", 0.25, 0.25, 0.4049], ["Te", "2c", 0.25, 0.25, 0.8173]], "relaxed_in": "r²SCAN+rVV10", "starting_structure": "a calculated one from the Alexandria database"}, "values": {"mean_charges_e": {"La": 2.03, "Bi": 0.78, "O": -1.36, "Te": -0.72}, "charges_of_unlike_sites_e": {"Te1": -0.57, "Te2": -0.88}, "mean_basin_volumes_Å3": {"La": 20.6, "Bi": 27.2, "O": 13.8, "Te": 41.8}}, "ground_state": {"method": "r²SCAN+rVV10", "program": "our DFT code", "energy_above_hull_meV_per_atom": 66, "magnetic_order": "none"}, "run_times": {"this_property": ["Our DFT code, r²SCAN+rVV10 single point with Bader charges (10 atoms, 144 k-points): 28 s on 4 vCPUs (AMD EPYC)."]}}